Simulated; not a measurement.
{"formula": "AlN", "space_group": "F-43m", "property": "point defect", "of": {"defect": "Mg on Al's site"}, "method": {"name": "HSE06 supercell at one k-point, with the atoms held where r²SCAN left them after a search in PBEsol, and corrected for its size", "program": "VASP 6.6.1, with our DFT code for the band gap and the permittivities, and pydefect 0.10.1 for the correction", "known_error": "Only two deep acceptors' levels were checked, which were 0.06 and 0.13 eV deeper than measured; it binds localised holes less deeply than our study in r²SCAN, by up to 2 eV in the widest gaps."}, "notes": ["Charges from +1 to −1 were calculated, in a supercell of 72 atoms whose images lie 9.8 Å apart. There, at one mean-value k-point, away from Γ, VASP relaxed seven defect structures with PBEsol, and then, with r²SCAN, the best at each charge that the defect held. A relaxation stops, often at its first step in the second functional, once it is predicted to gain under 4 meV more in the first or 8 meV in the second, and that gain is counted. One that runs out of steps may have up to 50 meV left. The size correction (after Kumagai and Oba) uses a static permittivity of 8.0.", "Only the nearest neighbours are listed, so longer bonds may be left out.", "The remaining notes are on the crystal's structure and ground state.", "The gap in r²SCAN is typically 20 to 30% too narrow, by our tests."], "caution": "Some of these results are doubtful; see the notes after them.", "structure": {"cell": {"a": 4.37}, "sites": [["Al", "4a", 0, 0, 0], ["N", "4c", 0.25, 0.25, 0.25]], "relaxed_in": "r²SCAN", "starting_structure": "a calculated one from the Materials Cloud three-dimensional crystals database, as copied in the data set Massive Atomic Diversity"}, "values": {"host_band_gap_eV": 4.55, "stable_charges": [0, -1], "further_charges_may_be_stable": true, "transition_levels": [{"charges": "0/-1", "above_valence_band_eV": 0.91, "below_conduction_band_eV": 3.65}]}, "measured": ["Measured on AlN (P63mc): defect level above the valence band 510 meV (for Mg, acceptor, approximate value, optical and electrical measurements).", "Measured on AlN (wurtzite, P63mc): defect level above the valence band 510 meV (for Mg, acceptor activation energy).", "Measured on AlN (P63mc): defect level above the valence band 630 meV, or 0.63 eV (for Mg, acceptor activation energy).", "Measured on AlN (wurtzite, P63mc): defect level above the valence band 510 meV, or 0.51 eV (for Mg, acceptor activation energy)."], "ground_state": {"method": "r²SCAN", "program": "our DFT code", "energy_above_hull_meV_per_atom": 24, "magnetic_order": "none"}, "notes_on_the_results": {"notes": ["VASP then ran HSE06 on two of the defect's structures and on the perfect cell, with the atoms held. Those are the states that were stable in r²SCAN or might become so, and the hybrid hasn't tested any other charge. The valence-band top is the perfect cell's highest level, moved by r²SCAN's step from its k-point to the true top, and the gap of 4.6 eV is HSE06's by our DFT code.", "As the Fermi level rises through the gap, the defect's charge goes from 0 to −1. (0/−1) lies 0.91 eV above the valence-band top and 3.65 eV below the conduction-band bottom. No positive state was found to be stable in the gap (but no starting structure put a second hole into the first one's distortion).", "Counting from the valence-band top, the study from r²SCAN's energies, in the same gap, has (0/−1) at 1.31 eV. That study's energy at a charge of 0 isn't plain r²SCAN's, whose self-interaction tends to spread a carrier. The trapped hole's energy is taken from its orbital, as calculated in the same structure without that carrier.", "At a charge of −1, it has 4 N at 2.02 Å, where Al had 4 N at 1.89 Å. At a charge of 0, with one unpaired electron and 60% of the atoms' spin on one N, it has 4 N at 2.00 to 2.16 Å, where Al had 4 N at 1.89 Å.", "With self-interaction taken out, the study in r²SCAN traps a hole 1.31 eV from the valence-band top, at a charge of 0. Methods can differ by half an eV or more on such a carrier, even on one structure.", "HSE06 often makes so wide a gap too narrow, by a few tenths of an eV or, in the widest, by over 2 eV, so levels may lie further from one edge or both than is given, and one just inside the true gap may be missed.", "The remaining notes are on the crystal's structure and ground state.", "The crystal lies 24 meV per atom above another structure of this formula, a measured one (COD 9008860) in space group P6_3mc."]}, "run_times": {"this_property": ["Our DFT code, r²SCAN single point (2 atoms, 432 k-points): 3 s on 4 vCPUs (Intel Xeon).", "Our DFT code, HSE06 single point with band energies (2 atoms, 6×6×6 k-mesh, bands at 1 k-point): 2 s on 16 vCPUs (Intel Xeon).", "Our DFT code, r²SCAN single point with band energies (2 atoms, 10×10×10 k-mesh, bands at 4 k-points): 6 s on 4 vCPUs (Intel Xeon).", "Our DFT code, r²SCAN DFPT Γ-point phonons, permittivity and Born charges with their ground state (2 atoms, 432 k-points, further k-points of its own for the field's response): 6 s on 4 vCPUs (Intel Xeon).", "pydefect, finite-size charge corrections, 10 runs: 2 to 3 s each on 4 vCPUs, summing to 24 s.", "Its runs, timed or not, include those on the perfect crystal, and the semilocal search for the defect's structures."]}}